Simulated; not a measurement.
{"material": "amorphous Zr₀.₈Ga₀.₂O₁.₉ on monolayer MoS₂", "family": "amorphous insulators on monolayer channels", "design": {"channel": "MoS2", "host": "Zr", "guest": "Ga", "share": 0.2, "nitrogen": 0}, "what": "one periodic stack of amorphous Zr₀.₈Ga₀.₂O₁.₉ and monolayer MoS₂, with two interfaces", "formula": "Ga8Mo12Zr32H8O80S24", "method": "A stack is periodic, with one perfect trigonal prismatic sheet of 12 formula units between the two faces of a film of the insulator. The film was melted and quenched alone by the learned potential PET-MAD, with every mass set to 25 u, and four hydrogens on each face, which extra anions balance (two H₂O in an oxide). Restraints kept it within 21 Å, the anions apart, and each hydrogen on an anion near its face. That potential, with D3's dispersion, laid the sheet on the film and set the stack's height. Then r²SCAN+rVV10 relaxed its atoms for up to about eight steps at Γ, and r²SCAN at one other k-point lined up the sheet and the film's middle by the potentials at their atoms. The insulator's edges are medians over 6 cells of the glass alone, which PET-MAD quenched and r²SCAN relaxed. They are from PBE0 with 1/ε∞ of exact exchange, in one snapshot of PET-MAD's zero-point and 300 K vibrations. The sheet is cut from the 2H crystal, as r²SCAN+rVV10 relaxes that. Its edges are the free sheet's in HSE06, each moved as spin–orbit coupling moves r²SCAN's. The code is our DFT code, but for the crystal, the spin–orbit shifts and the glass's ε∞, which are VASP's.", "check_against_measurements": {"summary": "This method failed its check, against 20 barriers for holes by photoemission on MoS₂ and WS₂ of one or more layers. A change of insulator was 1.31 eV off (root mean square), where 0.5 was allowed and predicting no change gives 1.28. The values were 1.0 eV off, and the worst, one each of TiO₂ and ZnO, 2.5 eV. Three changes of channel on silica were 0.95 eV off, against 0.57. Six conduction edges by internal photoemission were from 0.4 eV too low to 1.4 eV too high. These figures are from before hydrogen was tethered to the anions in the melt. The channel's gap, which the barrier for electrons subtracts, is unchecked, as are the density, the permittivity and the bonds.", "properties": {}}, "caveats": ["The barriers rest on the dipoles of the film's faces, which the potential and the assumed amount of hydrogen set, and the standard errors leave that out. The potential feels no long-range field, and nothing keeps a film unpolarised. So a stack's barriers are for the film's middle, between faces whose own can differ by 2 eV. An insulator that is grown on a sheet may meet it quite differently, and its screening of the sheet's gap isn't included.", "A stack has a gap if r²SCAN gives it over 0.3 eV at its one k-point. The others are averaged in, and the mean is unsound if they are the majority.", "By our own rule, a cell is partly crystallised if its cations' strongest Bragg peak is over half a perfect crystal's. Glassy ones have 0.15 to 0.4 of it, and some lie between.", "The hybrid's gaps of these glasses can miss those of real films by about 2 eV either way. Silica's is 9.9 eV against a measured 8.9 (Afanas'ev and Stesmans, 2000).", "The quick quench leaves defects in some films, such as molecules of water, or silicon with under four anions."], "against_photoemission": "This very pair wasn't compared. In the check's ZrO₂ on monolayer MoS₂, the barrier for holes is 1.51 eV below one group's measured value. In the check's ZrO₂ on multilayer MoS₂, the barrier for holes is 0.23 eV above one group's measured value. Those two groups' measurements conflict by about 1.7 eV, once the calculated change with thickness is allowed for. This design may miss by another amount.", "this_stack": {"electron_barrier_ev": 2.144, "hole_barrier_ev": 1.301, "r2scan_gap_at_one_k_point_ev": 2.123}, "mean_of_all_stacks": {"electron_barrier_ev": 1.73, "hole_barrier_ev": 1.715, "percent_with_a_gap": 100.0}, "partly_crystallised": false, "strongest_bragg_peak_of_the_cations": 0.231, "closest_pair_across_without_hydrogen": {"atoms": "S–O", "angstrom": 2.92}, "hydrogens_on_no_anion": 0, "oxygens_with_two_or_more_hydrogens": 1, "quench_ps": 13.8, "structure_from_learned_potential": {"lattice_angstrom": [[11.0, 0.0, 0.0], [-5.5, 9.526, 0.0], [0.0, 0.0, 25.355]], "sites_fractional": [["Mo", 0.1606, 0.6678, 0.0624], ["S", 0.8281, 0.3372, 0.0016], ["S", 0.8277, 0.3356, 0.1236], ["Mo", 0.3266, 0.0002, 0.0617], ["S", 0.9944, 0.6675, 0.0008], ["S", 0.9945, 0.6694, 0.1235], ["Mo", 0.1618, 0.1679, 0.0617], ["S", 0.8268, 0.8346, 0.0007], ["S", 0.8282, 0.8349, 0.1233], ["Mo", 0.3277, 0.5015, 0.0623], ["S", 0.9938, 0.1685, 0.0012], ["S", 0.9951, 0.1682, 0.1232], ["Mo", 0.4927, 0.833, 0.0628], ["S", 0.1611, 0.5018, 0.0012], ["S", 0.1615, 0.5019, 0.1238], ["Mo", 0.4946, 0.336, 0.0618], ["S", 0.1608, 0.0011, 0.0001], ["S", 0.1588, 0.0002, 0.1226], ["Mo", 0.6606, 0.6684, 0.0623], ["S", 0.3281, 0.3357, 0.0006], ["S", 0.3275, 0.3347, 0.1234], ["Mo", 0.8269, 0.0003, 0.0623], ["S", 0.4938, 0.6678, 0.0012], ["S", 0.4938, 0.6673, 0.124], ["Mo", 0.6617, 0.1682, 0.0621], ["S", 0.327, 0.8331, 0.001], ["S", 0.3266, 0.8349, 0.1238], ["Mo", 0.8279, 0.5029, 0.0626], ["S", 0.4948, 0.1683, 0.0007], ["S", 0.4957, 0.169, 0.1222], ["Mo", 0.9937, 0.8342, 0.0614], ["S", 0.6618, 0.5027, 0.0009], ["S", 0.6608, 0.5025, 0.1234], ["Mo", 0.9948, 0.336, 0.0626], ["S", 0.6587, 0.9991, 0.0017], ["S", 0.6608, 0.0015, 0.1236], ["Ga", 0.9091, 0.5493, 0.7722], ["Zr", 0.6957, 0.5123, 0.3177], ["Zr", 0.3928, 0.0853, 0.4697], ["O", 0.7223, 0.5424, 0.5278], ["O", 0.2845, 0.0416, 0.5447], ["O", 0.2327, 0.1853, 0.3237], ["O", 0.9293, 0.9265, 0.571], ["O", 0.1028, 0.3088, 0.8623], ["O", 0.7484, 0.5392, 0.7452], ["Zr", 0.4052, 0.2038, 0.2882], ["O", 0.6336, 0.7447, 0.7461], ["O", 0.5573, 0.9238, 0.7651], ["O", 0.5387, 0.8073, 0.4875], ["O", 0.8655, 0.0283, 0.8063], ["O", 0.1638, 0.9667, 0.4512], ["Zr", 0.0157, 0.4591, 0.5868], ["Zr", 0.1378, 0.6976, 0.4913], ["O", 0.1974, 0.246, 0.5015], ["O", 0.4138, 0.433, 0.5833], ["O", 0.6958, 0.3822, 0.4508], ["O", 0.3387, 0.0226, 0.7613], ["O", 0.3634, 0.5191, 0.379], ["O", 0.3327, 0.8056, 0.6964], ["O", 0.5703, 0.327, 0.3457], ["O", 0.7859, 0.8571, 0.6603], ["Zr", 0.7318, 0.42, 0.6687], ["Zr", 0.894, 0.1166, 0.3767], ["Zr", 0.2591, 0.8369, 0.628], ["O", 0.0049, 0.2638, 0.562], ["O", 0.6416, 0.6635, 0.303], ["O", 0.9842, 0.2128, 0.3111], ["O", 0.9307, 0.1192, 0.6681], ["O", 0.1333, 0.4291, 0.6476], ["Ga", 0.7968, 0.5854, 0.4552], ["Zr", 0.4986, 0.0274, 0.7125], ["O", 0.3349, 0.8714, 0.4894], ["O", 0.8313, 0.7744, 0.4672], ["O", 0.3146, 0.1406, 0.2187], ["Zr", 0.924, 0.2228, 0.8221], ["O", 0.5274, 0.0885, 0.4097], ["Zr", 0.8667, 0.7099, 0.584], ["Zr", 0.7626, 0.9676, 0.7366], ["O", 0.0544, 0.7193, 0.7857], ["O", 0.7207, 0.5947, 0.65], ["Zr", 0.5034, 0.9756, 0.3386], ["Zr", 0.6103, 0.8304, 0.6198], ["O", 0.3497, 0.2014, 0.4181], ["O", 0.4591, 0.6627, 0.6569], ["O", 0.7389, 0.6198, 0.3886], ["O", 0.6671, 0.7278, 0.5612], ["O", 0.1494, 0.5285, 0.3248], ["O", 0.4622, 0.5257, 0.4735], ["O", 0.7365, 0.9179, 0.4126], ["Zr", 0.7121, 0.2754, 0.3891], ["Zr", 0.1668, 0.0052, 0.3709], ["O", 0.222, 0.6943, 0.4153], ["O", 0.6414, 0.9895, 0.6704], ["O", 0.7132, 0.1139, 0.3427], ["O", 0.4414, 0.8571, 0.5922], ["O", 0.1657, 0.6627, 0.5755], ["O", 0.019, 0.7642, 0.5306], ["Zr", 0.0256, 0.992, 0.6574], ["Zr", 0.7577, 0.8957, 0.4956], ["Zr", 0.2595, 0.4172, 0.8091], ["O", 0.47, 0.2847, 0.5139], ["Ga", 0.8128, 0.8094, 0.3931], ["O", 0.3874, 0.3112, 0.6702], ["Zr", 0.3758, 0.2191, 0.7398], ["O", 0.1121, 0.9905, 0.8449], ["Ga", 0.5021, 0.9287, 0.5267], ["O", 0.577, 0.1195, 0.5166], ["Zr", 0.6932, 0.3312, 0.5313], ["O", 0.574, 0.2415, 0.716], ["O", 0.5807, 0.398, 0.25], ["O", 0.3491, 0.6251, 0.814], ["O", 0.8619, 0.2498, 0.4281], ["Ga", 0.7592, 0.6988, 0.7138], ["O", 0.3764, 0.0446, 0.6459], ["O", 0.1671, 0.1329, 0.6055], ["Zr", 0.3833, 0.2144, 0.5944], ["O", 0.3408, 0.0183, 0.3324], ["O", 0.3409, 0.461, 0.2761], ["O", 0.0793, 0.8005, 0.3436], ["Zr", 0.3296, 0.4562, 0.6522], ["O", 0.3388, 0.489, 0.7312], ["Zr", 0.3799, 0.6563, 0.4351], ["O", 0.7191, 0.9972, 0.5622], ["Zr", 0.9636, 0.3103, 0.701], ["O", 0.5342, 0.107, 0.2689], ["O", 0.9019, 0.397, 0.5189], ["O", 0.3655, 0.3155, 0.8029], ["O", 0.1645, 0.0865, 0.7194], ["Ga", 0.855, 0.1396, 0.6021], ["Ga", 0.5509, 0.5448, 0.5371], ["Zr", 0.0584, 0.6198, 0.3631], ["O", 0.0997, 0.2747, 0.4051], ["O", 0.963, 0.9648, 0.3643], ["Zr", 0.432, 0.708, 0.7448], ["O", 0.1819, 0.52, 0.488], ["O", 0.8103, 0.1668, 0.8995], ["O", 0.6024, 0.3118, 0.6048], ["O", 0.0802, 0.3298, 0.7641], ["Zr", 0.097, 0.032, 0.5222], ["O", 0.8813, 0.5288, 0.6056], ["O", 0.9214, 0.4673, 0.7094], ["O", 0.8352, 0.2867, 0.6316], ["O", 0.0579, 0.8258, 0.6389], ["Zr", 0.1131, 0.9172, 0.7758], ["Zr", 0.1782, 0.3579, 0.3296], ["Ga", 0.3611, 0.3344, 0.4632], ["O", 0.471, 0.79, 0.3714], ["O", 0.9418, 0.0727, 0.4811], ["O", 0.4657, 0.8228, 0.274], ["Zr", 0.0371, 0.3036, 0.4808], ["O", 0.927, 0.8659, 0.7349], ["O", 0.9707, 0.6097, 0.4391], ["O", 0.8473, 0.4653, 0.3416], ["Zr", 0.4543, 0.6419, 0.3106], ["O", 0.8957, 0.4187, 0.8239], ["O", 0.8047, 0.1815, 0.7496], ["H", 0.5553, 0.4345, 0.2201], ["H", 0.3591, 0.1042, 0.1962], ["H", 0.4657, 0.8495, 0.238], ["H", 0.6282, 0.1617, 0.2556], ["H", 0.875, 0.1836, 0.9286], ["H", 0.9353, 0.4708, 0.8559], ["H", 0.7244, 0.0818, 0.9085], ["H", 0.0942, 0.0633, 0.8563]]}, "structure_after_r2scan": {"lattice_angstrom": [[11.0, 0.0, 0.0], [-5.5, 9.526, 0.0], [0.0, 0.0, 25.355]], "sites_fractional": [["Mo", 0.1299, 0.7097, 0.0637], ["S", 0.7971, 0.378, 0.0019], ["S", 0.7969, 0.3767, 0.1251], ["Mo", 0.2971, 0.0442, 0.0635], ["S", 0.9638, 0.7099, 0.0018], ["S", 0.9634, 0.7106, 0.1251], ["Mo", 0.1306, 0.2096, 0.0631], ["S", 0.7969, 0.8773, 0.0016], ["S", 0.7975, 0.877, 0.1251], ["Mo", 0.2967, 0.5429, 0.0637], ["S", 0.9632, 0.2099, 0.002], ["S", 0.9641, 0.2101, 0.1249], ["Mo", 0.4629, 0.8761, 0.0639], ["S", 0.1306, 0.5436, 0.0019], ["S", 0.1298, 0.5427, 0.1253], ["Mo", 0.4638, 0.3771, 0.063], ["S", 0.1308, 0.0433, 0.0014], ["S", 0.1299, 0.0435, 0.1249], ["Mo", 0.6304, 0.7107, 0.0635], ["S", 0.2971, 0.377, 0.0016], ["S", 0.2968, 0.3758, 0.125], ["Mo", 0.7967, 0.043, 0.0636], ["S", 0.463, 0.7097, 0.0021], ["S", 0.4634, 0.7096, 0.1255], ["Mo", 0.6303, 0.2108, 0.0632], ["S", 0.2966, 0.8765, 0.0023], ["S", 0.2965, 0.8767, 0.1251], ["Mo", 0.797, 0.5438, 0.0635], ["S", 0.4636, 0.2102, 0.0014], ["S", 0.4652, 0.2121, 0.1245], ["Mo", 0.9638, 0.8773, 0.0631], ["S", 0.6307, 0.5444, 0.0018], ["S", 0.6301, 0.5439, 0.1249], ["Mo", 0.9636, 0.3771, 0.0634], ["S", 0.6284, 0.0419, 0.0025], ["S", 0.6302, 0.0439, 0.1252], ["Ga", 0.9159, 0.5366, 0.7709], ["Zr", 0.7025, 0.4965, 0.3169], ["Zr", 0.406, 0.0782, 0.4696], ["O", 0.7326, 0.5325, 0.5271], ["O", 0.2983, 0.034, 0.545], ["O", 0.2484, 0.1767, 0.3219], ["O", 0.9387, 0.9139, 0.5739], ["O", 0.1086, 0.3065, 0.8629], ["O", 0.7561, 0.5291, 0.7447], ["Zr", 0.4147, 0.1856, 0.2858], ["O", 0.6456, 0.7365, 0.7484], ["O", 0.5683, 0.9164, 0.7647], ["O", 0.5484, 0.7986, 0.4863], ["O", 0.8809, 0.0233, 0.8054], ["O", 0.1771, 0.9597, 0.4511], ["Zr", 0.0277, 0.4483, 0.5861], ["Zr", 0.1506, 0.69, 0.491], ["O", 0.2088, 0.2334, 0.501], ["O", 0.425, 0.4257, 0.5835], ["O", 0.7076, 0.3703, 0.4511], ["O", 0.3537, 0.0156, 0.762], ["O", 0.3749, 0.5079, 0.3773], ["O", 0.3429, 0.797, 0.6956], ["O", 0.5806, 0.3096, 0.3443], ["O", 0.7929, 0.8499, 0.6635], ["Zr", 0.7408, 0.4114, 0.6682], ["Zr", 0.9061, 0.1061, 0.3752], ["Zr", 0.2703, 0.8284, 0.6271], ["O", 0.0202, 0.2557, 0.5619], ["O", 0.6474, 0.6452, 0.3005], ["O", 0.9969, 0.1998, 0.3094], ["O", 0.9443, 0.1114, 0.6676], ["O", 0.144, 0.4214, 0.6482], ["Ga", 0.8039, 0.5721, 0.4538], ["Zr", 0.5108, 0.0217, 0.711], ["O", 0.3455, 0.8647, 0.4901], ["O", 0.8405, 0.7618, 0.4672], ["O", 0.3099, 0.0845, 0.2214], ["Zr", 0.932, 0.2168, 0.8221], ["O", 0.5404, 0.0769, 0.4107], ["Zr", 0.8788, 0.6985, 0.582], ["Zr", 0.7698, 0.9594, 0.7374], ["O", 0.07, 0.7014, 0.7827], ["O", 0.7374, 0.5905, 0.6494], ["Zr", 0.5147, 0.9637, 0.3396], ["Zr", 0.6221, 0.822, 0.6196], ["O", 0.3645, 0.1936, 0.4174], ["O", 0.4738, 0.6557, 0.6581], ["O", 0.7488, 0.6088, 0.387], ["O", 0.6768, 0.7182, 0.5606], ["O", 0.1539, 0.5127, 0.3269], ["O", 0.4736, 0.5157, 0.4725], ["O", 0.7489, 0.9075, 0.412], ["Zr", 0.7243, 0.2639, 0.389], ["Zr", 0.1797, 0.9984, 0.3712], ["O", 0.2337, 0.6865, 0.4154], ["O", 0.6525, 0.9833, 0.6698], ["O", 0.7244, 0.1034, 0.3426], ["O", 0.4535, 0.8466, 0.5916], ["O", 0.1764, 0.6522, 0.5741], ["O", 0.0376, 0.7656, 0.5305], ["Zr", 0.0339, 0.9782, 0.6578], ["Zr", 0.7662, 0.8843, 0.4945], ["Zr", 0.2673, 0.4107, 0.8097], ["O", 0.4822, 0.278, 0.5141], ["Ga", 0.8273, 0.7993, 0.3931], ["O", 0.3961, 0.3029, 0.6703], ["Zr", 0.3838, 0.2098, 0.7401], ["O", 0.1037, 0.9595, 0.8426], ["Ga", 0.5135, 0.9205, 0.5262], ["O", 0.5905, 0.1124, 0.517], ["Zr", 0.708, 0.3233, 0.5321], ["O", 0.5842, 0.235, 0.7154], ["O", 0.5776, 0.3836, 0.2492], ["O", 0.3623, 0.619, 0.8146], ["O", 0.8766, 0.2407, 0.4271], ["Ga", 0.7694, 0.6908, 0.7141], ["O", 0.3892, 0.0362, 0.6458], ["O", 0.177, 0.1195, 0.6057], ["Zr", 0.3939, 0.2068, 0.5942], ["O", 0.3524, 0.006, 0.3334], ["O", 0.3466, 0.4532, 0.2735], ["O", 0.0881, 0.7912, 0.3453], ["Zr", 0.3408, 0.4495, 0.6526], ["O", 0.3469, 0.4812, 0.7316], ["Zr", 0.3897, 0.6431, 0.4346], ["O", 0.7316, 0.9873, 0.5619], ["Zr", 0.9727, 0.2995, 0.7003], ["O", 0.5474, 0.0924, 0.2683], ["O", 0.915, 0.3853, 0.5181], ["O", 0.3679, 0.3034, 0.803], ["O", 0.176, 0.0735, 0.7193], ["Ga", 0.8691, 0.1302, 0.6011], ["Ga", 0.561, 0.535, 0.5366], ["Zr", 0.0677, 0.6105, 0.3641], ["O", 0.1105, 0.2586, 0.404], ["O", 0.9755, 0.9553, 0.364], ["Zr", 0.4432, 0.7002, 0.7452], ["O", 0.1956, 0.5088, 0.486], ["O", 0.7944, 0.1503, 0.8952], ["O", 0.6123, 0.3027, 0.6049], ["O", 0.0878, 0.3262, 0.7646], ["Zr", 0.1071, 0.0176, 0.5235], ["O", 0.8881, 0.5142, 0.6026], ["O", 0.9282, 0.4556, 0.7077], ["O", 0.847, 0.2763, 0.6304], ["O", 0.0709, 0.8143, 0.639], ["Zr", 0.1279, 0.8992, 0.7735], ["Zr", 0.1895, 0.3466, 0.3285], ["Ga", 0.3726, 0.3238, 0.4633], ["O", 0.4818, 0.7781, 0.371], ["O", 0.9523, 0.0602, 0.4833], ["O", 0.4766, 0.813, 0.2735], ["Zr", 0.0497, 0.2912, 0.48], ["O", 0.9426, 0.8515, 0.7341], ["O", 0.9809, 0.6008, 0.4401], ["O", 0.8561, 0.4542, 0.3422], ["Zr", 0.4644, 0.6317, 0.3093], ["O", 0.8936, 0.4044, 0.8232], ["O", 0.8128, 0.1727, 0.7493], ["H", 0.5432, 0.429, 0.2258], ["H", 0.3334, 0.0178, 0.2068], ["H", 0.4849, 0.8454, 0.2378], ["H", 0.6439, 0.1467, 0.2576], ["H", 0.8346, 0.1321, 0.9264], ["H", 0.9258, 0.4542, 0.8563], ["H", 0.6943, 0.0837, 0.8963], ["H", 0.0467, 0.0035, 0.8462]]}, "definitions": "The barrier for holes is the channel's valence edge less the insulator's, and that for electrons is the insulator's conduction edge less the channel's. By our own rule, the glass's valence edge passes over one filled level for every 20 anions, which in oxides usually puts it 0.2 to 0.7 eV under the highest, and with nitrogen can put it further. Its conduction edge passes over up to as many empty levels that are spread over fewer than ten atoms.", "run_times": ["r²SCAN and HSE06 on the channel in our DFT code, 2 runs (3 to 12 atoms): 8 to 30 s each on 16 vCPUs (AMD EPYC, Intel Xeon).", "melt, quench and vibrations of the glass with PET-MAD, 6 runs (116 atoms): 1,118 to 2,377 s each on 4 vCPUs (AMD EPYC, Intel Xeon).", "r²SCAN relaxation of the glass in our DFT code, 6 runs (116 atoms): 289 to 874 s each on 16 vCPUs (AMD EPYC, Intel Xeon).", "levels of the glass in our DFT code, once with HSE06 and twice with dielectric-dependent PBE0, 6 runs (116 atoms): 383 to 644 s each on 16 vCPUs (AMD EPYC, Intel Xeon).", "melt and quench of the film with PET-MAD, 16 runs (128 atoms): 2,256 to 2,701 s each on 4 vCPUs (AMD EPYC).", "relaxation of the sheet on the film with PET-MAD and D3, 16 runs (164 atoms): 298 to 764 s each on 4 vCPUs (AMD EPYC).", "r²SCAN+rVV10 relaxation of the stack in our DFT code, 16 runs (164 atoms): 52 to 127 s each on 16 vCPUs (AMD EPYC)."]}